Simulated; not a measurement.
{"series": "added O, on bare InP(110)", "what_changes": "the coverage", "about": "These values are gathered from the members' own records, and the series may have further members that aren't given here. A pair of members is compared in the methods that have both. The methods disagree on it if two put it in opposite orders, each by more than any stated margin, and it's otherwise too close to tell if one is within that margin. Signs are counted likewise. A percentage is null where the mean size is within the margin. Agreement between methods doesn't show that they're right.", "quantities": [{"quantity": "the mean energy of 1/2 O₂(g) → O(surface), in eV", "methods_and_checks": ["r²SCAN+rVV10, on the lowest structures that a search on learned potentials and DFT's relaxations found. A mean or a change counts from the starting surface. RPBE, rev-vdW-DF2 and HSE06 are single points on the r²SCAN+rVV10 structures and lattice, and of those only rev-vdW-DF2 has dispersion. The cell keeps the untreated lattice, so a modified layer can be strained. Energies have no zero-point, thermal or spin–orbit terms, and none is a barrier. Against measurements, r²SCAN+rVV10 overbound atoms on metals by a mean 12% of their bonds (28% for halogens), where RPBE erred by 5%, and its shifts of levels were off by 38%. Both missed our marks. No binding energy was checked on a semiconductor."], "members": [{"member": "0.7 per nm², or 1/6 for each (1×1) cell of the unreconstructed face", "note": "The added atoms lie on the surface, and break none of its back bonds. Its own record lists a doubt.", "r²SCAN+rVV10": -1.71, "RPBE": -1.56, "rev-vdW-DF2": -1.79, "HSE06": -1.54}, {"member": "2.0 per nm², or 1/2 for each (1×1) cell of the unreconstructed face", "note": "Back bonds broken in the cell: 3. Added atoms that lie beneath a neighbour: 0. Atoms other than H, N, O, S and halogens that lie over 1.2 Å from the starting places that they best match: 1 P (up to 3.5 Å; 1 lifted by over 1.5 Å, and at most 1.7).", "r²SCAN+rVV10": -2.87, "RPBE": -2.47, "rev-vdW-DF2": -2.79, "HSE06": -2.65}, {"member": "4.1 per nm², or 1 for each (1×1) cell of the unreconstructed face", "note": "Back bonds broken in the cell: 7. Added atoms that lie beneath a neighbour: 3. Atoms other than H, N, O, S and halogens that lie over 1.2 Å from the starting places that they best match: 1 In (up to 2.8 Å; 1 lifted by over 1.5 Å, and at most 2.2) and 1 P (up to 2.8 Å). New bonds among the surface's own atoms: 1 In–In and 1 P–P.", "r²SCAN+rVV10": -3.08, "RPBE": -2.58, "rev-vdW-DF2": -2.97, "HSE06": -2.9}, {"member": "8.2 per nm², or 2 for each (1×1) cell of the unreconstructed face", "note": "Back bonds broken in the cell: 14. Added atoms that lie beneath a neighbour: 6. Atoms other than H, N, O, S and halogens that lie over 1.2 Å from the starting places that they best match: 2 In (up to 4.3 Å; 2 lifted by over 1.5 Å, and at most 3.2) and 2 P (up to 3.0 Å). New bonds among the surface's own atoms: 2 In–In and 2 P–P.", "r²SCAN+rVV10": -3.1, "RPBE": -2.65, "rev-vdW-DF2": -3.0, "HSE06": -2.95}, {"member": "12.2 per nm², or 3 for each (1×1) cell of the unreconstructed face", "note": "Back bonds broken in the cell: 17. Added atoms that lie beneath a neighbour: 6. Atoms other than H, N, O, S and halogens that lie over 1.2 Å from the starting places that they best match: 3 In (up to 4.2 Å; 1 lifted by over 1.5 Å, and at most 3.3) and 2 P (up to 3.8 Å). New bonds among the surface's own atoms: 1 In–P and 1 In–In.", "r²SCAN+rVV10": -3.13, "RPBE": -2.6, "rev-vdW-DF2": -2.97, "HSE06": -2.95}, {"member": "16.3 per nm², or 4 for each (1×1) cell of the unreconstructed face", "note": "Back bonds broken in the cell: 22. Added atoms that lie beneath a neighbour: 10. Atoms other than H, N, O, S and halogens that lie over 1.2 Å from the starting places that they best match: 4 In (up to 3.7 Å; 2 lifted by over 1.5 Å, and at most 2.1) and 4 P (up to 3.4 Å; 2 lifted by over 1.5 Å, and at most 1.9). With so many moved, another matching of the atoms could give far fewer broken and new bonds. New bonds among the surface's own atoms: 2 In–P.", "r²SCAN+rVV10": -3.14, "RPBE": -2.55, "rev-vdW-DF2": -2.93, "HSE06": -2.94}, {"member": "24.5 per nm², or 6 for each (1×1) cell of the unreconstructed face", "note": "Back bonds broken in the cell: 30. Added atoms that lie beneath a neighbour: 19. Atoms other than H, N, O, S and halogens that lie over 1.2 Å from the starting places that they best match: 6 In (up to 3.2 Å) and 4 P (up to 2.5 Å; 1 lifted by over 1.5 Å, and at most 1.7). With so many moved, another matching of the atoms could give far fewer broken and new bonds.", "r²SCAN+rVV10": -3.11, "RPBE": -2.48, "rev-vdW-DF2": -2.9, "HSE06": -2.88}], "agreement": {"margin": 0.03, "all methods": {"on_each_member's_sign": {"agree": 7, "disagree": 0}, "on_each_pair's_order": {"agree": 10, "disagree": 2, "too_close_to_tell": 9}}, "RPBE against r²SCAN+rVV10": {"on_each_member's_sign": {"agree": 7, "disagree": 0}, "on_each_pair's_order": {"agree": 10, "disagree": 1, "too_close_to_tell": 10}, "mean_difference": 0.464, "mean_absolute_difference_as_percent_of_the_mean_size": 16.1, "mean_absolute_difference_in_changes_between_members_as_percent_of_their_mean_size": 39.3}, "rev-vdW-DF2 against r²SCAN+rVV10": {"on_each_member's_sign": {"agree": 7, "disagree": 0}, "on_each_pair's_order": {"agree": 11, "disagree": 2, "too_close_to_tell": 8}, "mean_difference": 0.113, "mean_absolute_difference_as_percent_of_the_mean_size": 4.7, "mean_absolute_difference_in_changes_between_members_as_percent_of_their_mean_size": 24.6}, "HSE06 against r²SCAN+rVV10": {"on_each_member's_sign": {"agree": 7, "disagree": 0}, "on_each_pair's_order": {"agree": 13, "disagree": 0, "too_close_to_tell": 8}, "mean_difference": 0.19, "mean_absolute_difference_as_percent_of_the_mean_size": 6.6, "mean_absolute_difference_in_changes_between_members_as_percent_of_their_mean_size": 7.4}}}, {"quantity": "the rise of the vacuum level over the slab's inside, in eV", "methods_and_checks": [{"for": ["0.7 per nm², or 1/6 for each (1×1) cell of the unreconstructed face"], "about": "r²SCAN+rVV10, on the lowest structures that a search on learned potentials and DFT's relaxations found. A mean or a change counts from the starting surface. RPBE, rev-vdW-DF2 and HSE06 are single points on the r²SCAN+rVV10 structures and lattice, and of those only rev-vdW-DF2 has dispersion. The cell keeps the untreated lattice, so a modified layer can be strained. Energies have no zero-point, thermal or spin–orbit terms, and none is a barrier. Against measurements, r²SCAN+rVV10 overbound atoms on metals by a mean 12% of their bonds (28% for halogens), where RPBE erred by 5%, and its shifts of levels were off by 38%. Both missed our marks. No binding energy was checked on a semiconductor."}, {"for": ["2.0 per nm², or 1/2 for each (1×1) cell of the unreconstructed face", "4.1 per nm², or 1 for each (1×1) cell of the unreconstructed face", "8.2 per nm², or 2 for each (1×1) cell of the unreconstructed face", "12.2 per nm², or 3 for each (1×1) cell of the unreconstructed face", "16.3 per nm², or 4 for each (1×1) cell of the unreconstructed face", "24.5 per nm², or 6 for each (1×1) cell of the unreconstructed face"], "about": "r²SCAN+rVV10, on the lowest structures that a search on learned potentials and DFT's relaxations found. A mean or a change counts from the starting surface. RPBE, rev-vdW-DF2 and HSE06 are single points on the r²SCAN+rVV10 structures and lattice, and of those only rev-vdW-DF2 has dispersion. The cell keeps the untreated lattice, so a modified layer can be strained. Energies have no zero-point, thermal or spin–orbit terms, and none is a barrier. Against measurements, r²SCAN+rVV10 overbound atoms on metals by a mean 12% of their bonds (28% for halogens), where RPBE erred by 5%, and its shifts of levels were off by 38%. Both missed our marks. No binding energy was checked on a semiconductor. A rebuilt layer's shift of levels depends on the structure that its search ended in, which all the methods share. In 76 such layers a second search moved it by a mean 22% (0.24 eV) in r²SCAN+rVV10, and by up to 2 eV, with a change of sign. It moved 78 plain overlayers' shifts by a mean 4%, and seven of those by 0.05 to 0.5 eV."}], "members": [{"member": "0.7 per nm², or 1/6 for each (1×1) cell of the unreconstructed face", "note": "Its own record lists a doubt.", "r²SCAN+rVV10": 0.25, "RPBE": 0.24, "rev-vdW-DF2": 0.25, "HSE06": 0.27}, {"member": "2.0 per nm², or 1/2 for each (1×1) cell of the unreconstructed face", "r²SCAN+rVV10": 0.01, "RPBE": 0.01, "rev-vdW-DF2": 0.01, "HSE06": 0.0}, {"member": "4.1 per nm², or 1 for each (1×1) cell of the unreconstructed face", "r²SCAN+rVV10": -0.01, "RPBE": -0.02, "rev-vdW-DF2": -0.01, "HSE06": -0.01}, {"member": "8.2 per nm², or 2 for each (1×1) cell of the unreconstructed face", "r²SCAN+rVV10": 0.17, "RPBE": 0.1, "rev-vdW-DF2": 0.1, "HSE06": 0.19}, {"member": "12.2 per nm², or 3 for each (1×1) cell of the unreconstructed face", "r²SCAN+rVV10": 0.36, "RPBE": 0.34, "rev-vdW-DF2": 0.39, "HSE06": 0.41}, {"member": "16.3 per nm², or 4 for each (1×1) cell of the unreconstructed face", "r²SCAN+rVV10": 1.2, "RPBE": 1.2, "rev-vdW-DF2": 1.3, "HSE06": 1.28}, {"member": "24.5 per nm², or 6 for each (1×1) cell of the unreconstructed face", "r²SCAN+rVV10": 1.62, "RPBE": 1.59, "rev-vdW-DF2": 1.7, "HSE06": 1.74}], "agreement": {"margin": 0.03, "all methods": {"on_each_member's_sign": {"agree": 5, "disagree": 0, "too_close_to_tell": 2}, "on_each_pair's_order": {"agree": 20, "disagree": 0, "too_close_to_tell": 1}}, "RPBE against r²SCAN+rVV10": {"on_each_member's_sign": {"agree": 5, "disagree": 0, "too_close_to_tell": 2}, "on_each_pair's_order": {"agree": 20, "disagree": 0, "too_close_to_tell": 1}, "mean_difference": -0.02, "mean_absolute_difference_as_percent_of_the_mean_size": 3.9, "mean_absolute_difference_in_changes_between_members_as_percent_of_their_mean_size": 3.8}, "rev-vdW-DF2 against r²SCAN+rVV10": {"on_each_member's_sign": {"agree": 5, "disagree": 0, "too_close_to_tell": 2}, "on_each_pair's_order": {"agree": 20, "disagree": 0, "too_close_to_tell": 1}, "mean_difference": 0.02, "mean_absolute_difference_as_percent_of_the_mean_size": 7.7, "mean_absolute_difference_in_changes_between_members_as_percent_of_their_mean_size": 9.4}, "HSE06 against r²SCAN+rVV10": {"on_each_member's_sign": {"agree": 5, "disagree": 0, "too_close_to_tell": 2}, "on_each_pair's_order": {"agree": 20, "disagree": 0, "too_close_to_tell": 1}, "mean_difference": 0.04, "mean_absolute_difference_as_percent_of_the_mean_size": 8.3, "mean_absolute_difference_in_changes_between_members_as_percent_of_their_mean_size": 7.8}}}, {"quantity": "the energy to take off InO(g), in eV", "methods_and_checks": ["r²SCAN+rVV10. Each value is one local removal from the lowest structure that a search found, with ligands from within 5 Å. What stays behind was only relaxed, so a value is an upper bound, and can jump by several eV between members with the atom that was within reach and how well its hole heals. All the methods share those structures, so their agreement doesn't make such a jump a trend in etching. None has been checked against a measurement. RPBE, rev-vdW-DF2 and HSE06 are single points on the r²SCAN+rVV10 structures and lattice, and of those only rev-vdW-DF2 has dispersion. The cell keeps the untreated lattice, so a modified layer can be strained. Energies have no zero-point, thermal or spin–orbit terms, and none is a barrier."], "members": [{"member": "0.7 per nm², or 1/6 for each (1×1) cell of the unreconstructed face", "note": "Bonds cut: 3 In–P and 1 P–O. It had none of its 1 ligand, and took 1 from other atoms. Its own record lists a doubt.", "r²SCAN+rVV10": 5.73, "RPBE": 4.57, "rev-vdW-DF2": 5.19, "HSE06": 5.49}, {"member": "2.0 per nm², or 1/2 for each (1×1) cell of the unreconstructed face", "note": "Bonds cut: 3 In–P and 2 In–O. It had 1 of its 1 ligand already. Its own record lists a doubt.", "r²SCAN+rVV10": 7.66, "RPBE": 5.86, "rev-vdW-DF2": 6.69, "HSE06": 7.28}, {"member": "4.1 per nm², or 1 for each (1×1) cell of the unreconstructed face", "note": "Bonds cut: 1 P–O. It had 1 of its 1 ligand already.", "r²SCAN+rVV10": 5.94, "RPBE": 4.66, "rev-vdW-DF2": 5.45, "HSE06": 5.67}, {"member": "8.2 per nm², or 2 for each (1×1) cell of the unreconstructed face", "note": "Bonds cut: 1 P–O. It had 1 of its 1 ligand already. Its own record lists a doubt.", "r²SCAN+rVV10": 6.61, "RPBE": 5.26, "rev-vdW-DF2": 6.04, "HSE06": 6.37}, {"member": "12.2 per nm², or 3 for each (1×1) cell of the unreconstructed face", "note": "Bonds cut: 2 In–O. It had 1 of its 1 ligand already.", "r²SCAN+rVV10": 5.36, "RPBE": 4.25, "rev-vdW-DF2": 4.91, "HSE06": 5.03}, {"member": "16.3 per nm², or 4 for each (1×1) cell of the unreconstructed face", "note": "Bonds cut: 3 In–O and 1 P–O. It had 1 of its 1 ligand already.", "r²SCAN+rVV10": 8.13, "RPBE": 6.3, "rev-vdW-DF2": 7.31, "HSE06": 7.69}, {"member": "24.5 per nm², or 6 for each (1×1) cell of the unreconstructed face", "note": "Bonds cut: 1 In–P, 2 In–O and 1 P–O. It had 1 of its 1 ligand already.", "r²SCAN+rVV10": 6.08, "RPBE": 3.77, "rev-vdW-DF2": 5.31, "HSE06": 4.99}], "agreement": {"margin": 0.03, "all methods": {"on_each_member's_sign": {"agree": 7, "disagree": 0}, "on_each_pair's_order": {"agree": 18, "disagree": 3}}, "RPBE against r²SCAN+rVV10": {"on_each_member's_sign": {"agree": 7, "disagree": 0}, "on_each_pair's_order": {"agree": 18, "disagree": 3}, "mean_difference": -1.55, "mean_absolute_difference_as_percent_of_the_mean_size": 23.8, "mean_absolute_difference_in_changes_between_members_as_percent_of_their_mean_size": 42.5}, "rev-vdW-DF2 against r²SCAN+rVV10": {"on_each_member's_sign": {"agree": 7, "disagree": 0}, "on_each_pair's_order": {"agree": 20, "disagree": 1}, "mean_difference": -0.659, "mean_absolute_difference_as_percent_of_the_mean_size": 10.1, "mean_absolute_difference_in_changes_between_members_as_percent_of_their_mean_size": 19.1}, "HSE06 against r²SCAN+rVV10": {"on_each_member's_sign": {"agree": 7, "disagree": 0}, "on_each_pair's_order": {"agree": 18, "disagree": 3}, "mean_difference": -0.427, "mean_absolute_difference_as_percent_of_the_mean_size": 6.6, "mean_absolute_difference_in_changes_between_members_as_percent_of_their_mean_size": 23.8}}}, {"quantity": "the energy to take off PO(g), in eV", "methods_and_checks": ["r²SCAN+rVV10. Each value is one local removal from the lowest structure that a search found, with ligands from within 5 Å. What stays behind was only relaxed, so a value is an upper bound, and can jump by several eV between members with the atom that was within reach and how well its hole heals. All the methods share those structures, so their agreement doesn't make such a jump a trend in etching. None has been checked against a measurement. RPBE, rev-vdW-DF2 and HSE06 are single points on the r²SCAN+rVV10 structures and lattice, and of those only rev-vdW-DF2 has dispersion. The cell keeps the untreated lattice, so a modified layer can be strained. Energies have no zero-point, thermal or spin–orbit terms, and none is a barrier."], "members": [{"member": "0.7 per nm², or 1/6 for each (1×1) cell of the unreconstructed face", "note": "Bonds cut: 3 In–P and 1 P–O. It had none of its 1 ligand, and took 1 from other atoms. Its own record lists a doubt.", "r²SCAN+rVV10": 3.34, "RPBE": 2.57, "rev-vdW-DF2": 2.94, "HSE06": 3.14}, {"member": "2.0 per nm², or 1/2 for each (1×1) cell of the unreconstructed face", "note": "Bonds cut: 3 In–P, 1 In–O and 1 P–O. It had none of its 1 ligand, and took 1 from other atoms.", "r²SCAN+rVV10": 5.27, "RPBE": 4.14, "rev-vdW-DF2": 4.58, "HSE06": 5.05}, {"member": "4.1 per nm², or 1 for each (1×1) cell of the unreconstructed face", "note": "Bonds cut: 3 In–P, 1 In–O and 1 P–O. It had none of its 1 ligand, and took 1 from other atoms.", "r²SCAN+rVV10": 5.22, "RPBE": 3.75, "rev-vdW-DF2": 4.38, "HSE06": 4.86}, {"member": "8.2 per nm², or 2 for each (1×1) cell of the unreconstructed face", "note": "Bonds cut: 3 In–P, 1 In–O and 1 P–O. It had none of its 1 ligand, and took 1 from other atoms.", "r²SCAN+rVV10": 5.02, "RPBE": 4.04, "rev-vdW-DF2": 4.35, "HSE06": 4.87}, {"member": "12.2 per nm², or 3 for each (1×1) cell of the unreconstructed face", "note": "Bonds cut: 3 P–O. It had 1 of its 1 ligand already.", "r²SCAN+rVV10": 6.0, "RPBE": 5.53, "rev-vdW-DF2": 6.04, "HSE06": 6.17}, {"member": "16.3 per nm², or 4 for each (1×1) cell of the unreconstructed face", "note": "Bonds cut: 3 In–P, 1 In–O and 1 P–O. It had none of its 1 ligand, and took 1 from other atoms. Its own record lists a doubt.", "r²SCAN+rVV10": 6.14, "RPBE": 4.42, "rev-vdW-DF2": 5.11, "HSE06": 5.88}, {"member": "24.5 per nm², or 6 for each (1×1) cell of the unreconstructed face", "note": "Bonds cut: 3 P–O and 1 In–O. It had 1 of its 1 ligand already.", "r²SCAN+rVV10": 8.8, "RPBE": 6.6, "rev-vdW-DF2": 7.85, "HSE06": 8.41}], "agreement": {"margin": 0.03, "all methods": {"on_each_member's_sign": {"agree": 7, "disagree": 0}, "on_each_pair's_order": {"agree": 19, "disagree": 2}}, "RPBE against r²SCAN+rVV10": {"on_each_member's_sign": {"agree": 7, "disagree": 0}, "on_each_pair's_order": {"agree": 19, "disagree": 2}, "mean_difference": -1.25, "mean_absolute_difference_as_percent_of_the_mean_size": 22.0, "mean_absolute_difference_in_changes_between_members_as_percent_of_their_mean_size": 39.1}, "rev-vdW-DF2 against r²SCAN+rVV10": {"on_each_member's_sign": {"agree": 7, "disagree": 0}, "on_each_pair's_order": {"agree": 19, "disagree": 1, "too_close_to_tell": 1}, "mean_difference": -0.649, "mean_absolute_difference_as_percent_of_the_mean_size": 11.6, "mean_absolute_difference_in_changes_between_members_as_percent_of_their_mean_size": 23.1}, "HSE06 against r²SCAN+rVV10": {"on_each_member's_sign": {"agree": 7, "disagree": 0}, "on_each_pair's_order": {"agree": 19, "disagree": 1, "too_close_to_tell": 1}, "mean_difference": -0.201, "mean_absolute_difference_as_percent_of_the_mean_size": 4.4, "mean_absolute_difference_in_changes_between_members_as_percent_of_their_mean_size": 11.1}}}, {"quantity": "the energy to take off In(g), in eV", "methods_and_checks": ["r²SCAN+rVV10. Each value is one local removal from the lowest structure that a search found, with ligands from within 5 Å. What stays behind was only relaxed, so a value is an upper bound, and can jump by several eV between members with the atom that was within reach and how well its hole heals. All the methods share those structures, so their agreement doesn't make such a jump a trend in etching. None has been checked against a measurement. RPBE, rev-vdW-DF2 and HSE06 are single points on the r²SCAN+rVV10 structures and lattice, and of those only rev-vdW-DF2 has dispersion. The cell keeps the untreated lattice, so a modified layer can be strained. Energies have no zero-point, thermal or spin–orbit terms, and none is a barrier."], "members": [{"member": "2.0 per nm², or 1/2 for each (1×1) cell of the unreconstructed face", "note": "Bonds cut: 2 In–P and 2 In–O.", "r²SCAN+rVV10": 5.36, "RPBE": 4.33, "rev-vdW-DF2": 4.69, "HSE06": 5.11}, {"member": "4.1 per nm², or 1 for each (1×1) cell of the unreconstructed face", "note": "Bonds cut: 1 In–O.", "r²SCAN+rVV10": 3.35, "RPBE": 2.58, "rev-vdW-DF2": 3.23, "HSE06": 3.02}, {"member": "8.2 per nm², or 2 for each (1×1) cell of the unreconstructed face", "note": "Bonds cut: 1 In–O. Its own record lists a doubt.", "r²SCAN+rVV10": 4.48, "RPBE": 3.73, "rev-vdW-DF2": 4.27, "HSE06": 4.24}, {"member": "12.2 per nm², or 3 for each (1×1) cell of the unreconstructed face", "note": "Bonds cut: 1 In–O.", "r²SCAN+rVV10": 4.47, "RPBE": 3.85, "rev-vdW-DF2": 4.32, "HSE06": 4.23}, {"member": "16.3 per nm², or 4 for each (1×1) cell of the unreconstructed face", "note": "Bonds cut: 1 In–P and 3 In–O.", "r²SCAN+rVV10": 7.22, "RPBE": 5.89, "rev-vdW-DF2": 6.73, "HSE06": 6.86}, {"member": "24.5 per nm², or 6 for each (1×1) cell of the unreconstructed face", "note": "Bonds cut: 3 In–P and 2 In–O.", "r²SCAN+rVV10": 5.93, "RPBE": 4.2, "rev-vdW-DF2": 5.22, "HSE06": 5.28}], "agreement": {"margin": 0.03, "all methods": {"on_each_member's_sign": {"agree": 6, "disagree": 0}, "on_each_pair's_order": {"agree": 13, "disagree": 1, "too_close_to_tell": 1}}, "RPBE against r²SCAN+rVV10": {"on_each_member's_sign": {"agree": 6, "disagree": 0}, "on_each_pair's_order": {"agree": 13, "disagree": 1, "too_close_to_tell": 1}, "mean_difference": -1.04, "mean_absolute_difference_as_percent_of_the_mean_size": 20.2, "mean_absolute_difference_in_changes_between_members_as_percent_of_their_mean_size": 30.7}, "rev-vdW-DF2 against r²SCAN+rVV10": {"on_each_member's_sign": {"agree": 6, "disagree": 0}, "on_each_pair's_order": {"agree": 14, "disagree": 0, "too_close_to_tell": 1}, "mean_difference": -0.392, "mean_absolute_difference_as_percent_of_the_mean_size": 7.6, "mean_absolute_difference_in_changes_between_members_as_percent_of_their_mean_size": 19.5}, "HSE06 against r²SCAN+rVV10": {"on_each_member's_sign": {"agree": 6, "disagree": 0}, "on_each_pair's_order": {"agree": 14, "disagree": 0, "too_close_to_tell": 1}, "mean_difference": -0.345, "mean_absolute_difference_as_percent_of_the_mean_size": 6.7, "mean_absolute_difference_in_changes_between_members_as_percent_of_their_mean_size": 10.1}}}]}